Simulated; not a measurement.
{"formula": "CoTe2", "space_group": "Pnnm", "property": "phonon spectrum", "method": {"name": "harmonic phonons by finite displacements in r²SCAN", "program": "The DFT code for the forces and phonopy 4.13 for the interpolation, with our own scripts for the force constants and sums", "known_error": "In our tests on crystals that r²SCAN makes magnetic metals, the highest optical frequency at Γ, without any longitudinal shift, was typically 4% from the measured one and at worst 19% (12 crystals), but it gave a stable ferromagnet (hcp Co) a large imaginary mode in two programs."}, "notes": ["The force constants are from frozen waves at 9 distinct wavevectors, on a superlattice that is at least 13 Å across.", "The electrons are smeared by 0.15 eV, which weakens any anomaly that comes from the Fermi surface.", "The sums over the modes are given whether or not the crystal survives to each temperature, and leave out anharmonicity, thermal expansion, the electrons' part and the spins' part.", "The k-points can move a metal's low modes far: in our tests a denser mesh raised one by half in one metal, and made a large imaginary one real in another.", "The spectrum is that of this magnetic state, and weak moments that the real metal lacks could hide an instability.", "An instability that the Fermi surface causes between the calculated wavevectors could be missed, as could a weak one to a uniform strain.", "The Debye temperature is that of a Debye spectrum with the same mean frequency, and can lie far from the usual one, which rests on the sound waves.", "The dispersion's lines are in the reciprocal axes of the conventional cell, and run from Γ up to the wave that doubles the primitive cell. A point with * is interpolated, which is least sure for the lowest branches, and can make a real mode imaginary.", "Wavevectors q are in the reciprocal axes of the conventional cell.", "The values leave out spin–orbit coupling.", "The remaining notes are on the crystal's structure and ground state.", "r²SCAN can give a metal moments that are too large, or that the real one lacks, and can choose the wrong order."], "structure": {"cell": {"a": 5.328, "b": 6.398, "c": 3.938}, "sites": [["Co", "2a", 0, 0, 0], ["Te", "4g", 0.2197, 0.3657, 0]], "relaxed_in": "r²SCAN", "starting_structure": "a measured one from the Crystallography Open Database"}, "values": {"has_imaginary_modes": false, "highest_frequency_cm-1": 220, "optical_frequencies_at_gamma_cm-1": [90, 106, 106, 112, 127, 131, 138, 148, 164, 181, 182, 195, 195, 211, 219], "frequencies_at_zone_boundary_cm-1": {"q = (0, 1/2, 0)": [56, 56, 64, 64, 103, 103, 113, 113, 131, 131, 153, 153, 194, 194, 204, 204, 207, 207], "q = (1/2, 0, 0)": [64, 64, 75, 75, 102, 102, 106, 106, 121, 121, 166, 166, 195, 195, 204, 204, 209, 209], "q = (1/2, 1/2, 0)": [71, 71, 88, 88, 94, 94, 98, 98, 138, 138, 140, 140, 193, 193, 204, 204, 208, 208], "q = (1/2, 0, 1/2)": [78, 78, 104, 104, 116, 116, 132, 132, 133, 133, 148, 148, 180, 180, 190, 190, 207, 207], "q = (0, 1/2, 1/2)": [82, 82, 101, 101, 114, 114, 133, 133, 133, 133, 149, 149, 183, 183, 195, 195, 210, 210], "q = (0, 0, 1/2)": [87, 87, 95, 95, 119, 119, 121, 121, 138, 138, 150, 150, 180, 180, 196, 196, 209, 209], "q = (1/2, 1/2, 1/2)": [93, 93, 94, 94, 105, 105, 112, 112, 152, 152, 160, 160, 187, 187, 193, 193, 206, 206]}, "dispersion_cm-1": {"(ζ, 0, 0)": {"ζ = 0": [0, 0, 0, 90, 106, 106, 112, 127, 131, 138, 148, 164, 181, 182, 195, 195, 211, 219], "ζ = 1/8*": [18, 21, 34, 84, 104, 109, 111, 119, 126, 146, 149, 163, 183, 185, 196, 196, 211, 218], "ζ = 1/4*": [36, 41, 66, 76, 100, 108, 109, 112, 117, 147, 155, 162, 187, 191, 198, 199, 210, 217], "ζ = 3/8*": [53, 59, 71, 84, 99, 103, 106, 108, 110, 137, 162, 165, 192, 195, 200, 203, 207, 214], "ζ = 1/2": [64, 64, 75, 75, 102, 102, 106, 106, 121, 121, 166, 166, 195, 195, 204, 204, 209, 209]}, "(0, ζ, 0)": {"ζ = 0": [0, 0, 0, 90, 106, 106, 112, 127, 131, 138, 148, 164, 181, 182, 195, 195, 211, 219], "ζ = 1/8*": [14, 17, 28, 87, 101, 106, 113, 128, 134, 137, 145, 164, 182, 185, 196, 196, 211, 218], "ζ = 1/4*": [28, 34, 54, 79, 90, 108, 114, 130, 133, 136, 140, 162, 186, 191, 197, 199, 210, 216], "ζ = 3/8*": [42, 50, 68, 76, 82, 110, 114, 122, 131, 131, 147, 158, 190, 194, 200, 202, 208, 212], "ζ = 1/2": [56, 56, 64, 64, 103, 103, 113, 113, 131, 131, 153, 153, 194, 194, 204, 204, 207, 207]}, "(0, 0, ζ)": {"ζ = 0": [0, 0, 0, 90, 106, 106, 112, 127, 131, 138, 148, 164, 181, 182, 195, 195, 211, 219], "ζ = 1/8*": [22, 25, 43, 98, 102, 110, 115, 128, 132, 135, 147, 163, 179, 182, 194, 195, 209, 219], "ζ = 1/4*": [47, 50, 79, 97, 113, 115, 119, 126, 131, 136, 144, 159, 178, 180, 193, 195, 205, 219], "ζ = 3/8*": [72, 72, 93, 105, 111, 119, 122, 123, 135, 141, 143, 155, 178, 180, 193, 200, 200, 217], "ζ = 1/2": [87, 87, 95, 95, 119, 119, 121, 121, 138, 138, 150, 150, 180, 180, 196, 196, 209, 209]}}, "density_of_states": {"bin_width_cm-1": 20, "percent_of_modes": [0, 1, 2, 7, 12, 18, 12, 13, 1, 19, 14]}, "mean_frequency_cm-1": 140, "mean_frequency_by_element_cm-1": {"Co": 181, "Te": 119}, "debye_temperature_of_the_mean_frequency_K": 269, "widest_gap_cm-1": 12, "branch_groups": [{"branches": 12, "range_cm-1": [0, 166], "kinetic_energy_percent": {"Te": 92}}, {"branches": 6, "range_cm-1": [178, 220], "kinetic_energy_percent": {"Co": 84, "Te": 16}}], "zero_point_energy_meV_per_atom": 26.0, "vibrational_free_energy_meV_per_atom": {"50 K": 25, "100 K": 21, "200 K": -1, "298 K": -34, "600 K": -179, "1000 K": -431}, "vibrational_entropy_J_per_K_mol_atoms": {"50 K": 3.9, "100 K": 13.2, "200 K": 27.6, "298 K": 36.9, "600 K": 54.0, "1000 K": 66.6}, "isochoric_heat_capacity_J_per_K_mol_atoms": {"50 K": 8.7, "100 K": 17.8, "200 K": 22.8, "298 K": 23.9, "600 K": 24.7, "1000 K": 24.8}, "isochoric_specific_heat_at_298_K_J_per_g_K": 0.228, "mean_on_site_force_constant_N_per_m": {"Co": 120, "Te": 117}, "rms_displacement_along_one_axis_at_298_K_Å": {"Co": 0.078, "Te": 0.078}, "rms_displacement_along_one_axis_at_0_K_Å": {"Co": 0.042, "Te": 0.035}, "rms_displacement_by_axis_at_298_K_Å": {"Co": {"a": 0.078, "b": 0.078, "c": 0.078}, "Te": {"a": 0.077, "b": 0.075, "c": 0.081}}}, "measured": ["Measured: Debye temperature 273 K (from heat capacity below 7 K, on a single crystal).", "Measured: Debye temperature 273.1 K (orthorhombic marcasite, single crystal, calorimetric, heat capacity).", "Measured: heat capacity 75.24 J/(mol K), or 25.08 J/(K·mol of atoms) (298.15 K, adiabatic-shield calorimetry).", "Measured: heat capacity 75.24 J/(mol K) (298.15 K, adiabatic-shield calorimetry).", "Measured: standard entropy 114.5 J/(mol K) (298.15 K, adiabatic-shield calorimetry from 5 K)."], "ground_state": {"method": "r²SCAN", "program": "dft", "energy_above_hull_meV_per_atom": 0, "magnetic_order": "ferromagnetic"}, "notes_on_the_results": {"notes": ["The zone's boundary is listed only where a wave doubles the cell. The softest mode there has 80% of its kinetic energy on Te and 20% on Co, and moves the atoms mostly along c.", "The forces are those of its calculated ferromagnetic order at 0 K."]}, "run_times": {"this_property": ["r²SCAN single point, 40 runs (spin-polarised): from 16 s (6 atoms, 720 k-points) to 6.7 min (24 atoms, 180 k-points) on 16 vCPUs, summing to 75 min.", "phonopy, phonon spectrum and thermal properties from given force constants (6 atoms): 2 s on 4 vCPUs (AMD EPYC).", "phonopy, phonon density of states from given force constants (6 atoms): 2 s on 4 vCPUs (AMD EPYC).", "phonopy, phonon dispersion from given force constants (6 atoms): 2 s on 4 vCPUs (AMD EPYC).", "Together these used 20 vCPU-hours."]}}